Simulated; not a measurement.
{"property": "capture of carriers at a defect's level", "host": "silicon", "formula": "Si", "space_group": "Fd-3m", "defect": "Sc on a site of Si", "symbol": "Sc_Si", "level": "(+1/0)", "method": "Every value is calculated by DFT, and not measured, in our plane-wave PAW DFT code. Each is under its method's name: the screened hybrid HSE06; DD-r²SCAN, which is r²SCAN with a share of 1/ε∞ = 0.089 of unscreened exact exchange; the middle-range hybrid HISS; or plain r²SCAN, whose gap is too narrow. The cell has 216 sites, on r²SCAN's lattice, with a shifted 2×2×2 k-mesh and smooth cutoffs centred on 300 eV (HSE06 and HISS) and 330 eV (DD-r²SCAN and r²SCAN). Each charge's start came from a search of many sites, shapes and spins in r²SCAN and HSE06. HSE06 relaxed those starts. To find two states that a downhill path joins, one charge's structure is then given the other charge and relaxed. Each method relaxed both states at those spins, and followed each along the line through the minima, with closed shells kept unpolarised. Lower electronic states were searched for at both minima's structures, and not at the other points. The points take a looser SCF tolerance than the default, which moved a test's energy by under 0.2 meV. Where the carrier leaves its orbital on the defect, the difference of the two curves is extended as a straight line. Levels have Kumagai and Oba's correction (Phys. Rev. B 89, 195205), and count from that method's own band edges. Cross-sections follow Alkauskas, Yan and Van de Walle (Phys. Rev. B 90, 075202), on each method's anharmonic curves. All take HSE06's electron–phonon coupling with the bands within 26 meV of the edge, uncorrected for the cell's charge, and a point charge's Sommerfeld factor at HSE06's harmonic mean mass. That analysis is by our own code. There is no spin–orbit coupling, dispersion term, vibrational entropy or narrowing of the gap by vibrations.", "lab_check": {"result": "This kind missed most of the marks that were set before it was compared with measurements. Only its levels passed. The figures are HSE06's, mostly for Si, Ge and GaN, and no gate oxide or silicon nitride was checked.", "levels": "Passed in HSE06 and DD-r²SCAN, and missed in the other two. 55 of 57 were found, and missed by 0.13 eV on average (10% of the gap), and by up to 0.67. DD-r²SCAN's missed by 0.13, HISS's by 0.18 and r²SCAN's by 0.28. Differences within a host missed by 0.14 eV, which is 90% of their mean size, though those over 0.2 eV had the right sign in 93% of pairs. The only three in oxides (Ga₂O₃ and ZnO) were all about 0.4 eV too shallow (34 to 71% of their depth). HSE06's gaps of GaN and AlN are 8% too narrow, and the other hybrids' 5 to 16% too wide. Oxides' gaps may be further off.", "relaxation_energies": "Missed. 20 were too large by 0.17 eV on average (53% of the measured mean), as an offset and not a factor, and the other hybrids' were larger still. In GaN about 0.07 eV of that comes from how the measured ones are defined. Changes within a host were good to 28%, and those over 0.1 eV had the right sign in 96% of pairs. Ten phonon energies were 37% too low, largely as they leave out the ions beyond the cell.", "light": "Missed. All 16 energies were too low, by 0.45 eV on average (17%; DD-r²SCAN's missed by 12% and HISS's by 11%) and by up to 1.3 in ZnO, though changes over 0.2 eV within a host all had the right sign. Ten widths in GaN were within 11% on average, but their order was unreliable.", "cross_sections": "Missed badly. 30 of 44 got a value. The 16 that release under three times their relaxation energy were off by a median factor of 10, and by up to 10⁵. The other 14 were off by a median factor of about 6,000, and by up to 10¹⁰ or more, nearly all too low, as were all 7 at attractive centres.", "barriers": "Missed. The cross-sections' own had a value for only 11, which missed by 0.02 eV on average, or as much as their size. Of the 16 classical barriers on the curves, 8 were under 0.1 eV, and the rest were 0.12 to 2.3 eV. So a high barrier or a small cross-section here doesn't show that the real capture is slow."}, "known_error": "A random sample, of 69 levels of 25 defects, was repeated in HSE06 in a cell about twice as large, at one k-point. In gaps over 2 eV the levels moved by 0.3% of the gap on average, the relaxation energies by 1.5% of their mean and the barriers by 5% of theirs. In narrower gaps those were 1.3%, 7% and 27%, the last mostly in a few cases. Cross-sections typically moved under twofold, but at worst by over 10⁵ (in Ge). By the later, fuller set of those repeats, about one in nine distances between the minima, and one in seven Huang–Rhys factors, moved by 10% or more. Searching 26 crossings in all coordinates changed their barriers by about 20% of their mean, and lowered 5 by over 0.1 eV. In a small cell, VASP's HSE06 repeated 172 sums of the two relaxation energies to 0.3% of their mean in the wider gaps, and to 0.5% in the narrower. In one more it ended in another electronic state, and was 55% higher. A barrier that rests on an extended curve is rough. Searching 47 defects again, with three times the random moves, found a state that was over 0.1 eV lower at 5 of their 154 stable charges (3%), all in oxides.", "definitions": "Q is the mass-weighted distance along the straight line from the higher charge's minimum (x = 0) to the lower's (x = 1). A charge's relaxation energy is its energy at the other's structure above its own minimum. Its phonon energy is from the cell's curvature along Q about that minimum, and its Huang–Rhys factor counts the phonons in its relaxation. A barrier on the curves is the least classical energy at which the two states meet, with the carrier at its band's edge. Tunnelling or a crossing off the line can make a real activation energy far lower, and a repulsive centre's field adds to it. Marcus's is (released − λ)²/4λ, for the mean relaxation energy λ, where the two are within twofold. A capture is inverted if it releases more than the final charge's relaxation energy. Light's energies are vertical ones, between the level and that band's edge. They're given where they lie in the gap and both charges keep the carrier on the defect, and don't show that it glows. A width is at half height, for a Gaussian. It takes one vibration along the line for all those in the cell, and so is narrower than they would give wherever soft and stiff ones both take part. A cross-section is for direct capture by many phonons alone, into one final structure, and is the coefficient over √(3kT/m), with the density-of-states mass. It leaves out capture through excited or hydrogen-like states, other vibrations, Auger capture and light, so a real one can be far larger. The carrier is taken to be in its band, though many oxides trap holes by themselves. A host's atom between the sites, with an empty site beside it, has sometimes just swung aside by about 1 Å, with its bonds whole. A small v is a vacancy.", "notes_with_values_in_HSE06_unless_they_name_another_method": ["Some of these results are doubtful; see the notes after them."], "band_gap_eV": {"HSE06": 1.14, "DD-r²SCAN": 1.15, "HISS": 1.42, "r²SCAN": 0.77}, "level_above_valence_band_eV": {"HSE06": 0.41, "DD-r²SCAN": 0.37, "HISS": 0.49, "r²SCAN": 0.23}, "distance_between_the_minima_u½Å": {"HSE06": 1.03, "DD-r²SCAN": 1.06, "HISS": 1.08, "r²SCAN": 1.56}, "longest_move_of_an_atom_Å": {"HSE06": 0.07, "DD-r²SCAN": 0.09, "HISS": 0.1, "r²SCAN": 0.18}, "states": [{"charge": 1, "net_spin_μB": 0, "structure_in_HSE06": "One Sc lies between the sites, with 9 Si at 2.57 to 3.17 Å. A 4-fold site of Si is empty, 1.62 Å from the Sc.", "relaxation_energy_eV": {"HSE06": 0.08, "DD-r²SCAN": 0.08, "HISS": 0.09, "r²SCAN": 0.1}, "phonon_energy_meV": {"HSE06": 25, "DD-r²SCAN": 24, "HISS": 26, "r²SCAN": 20}, "Huang_Rhys_factor": {"HSE06": 3.2, "DD-r²SCAN": 3.2, "HISS": 3.5, "r²SCAN": 5.3}}, {"charge": 0, "net_spin_μB": 1, "structure_in_HSE06": "One Sc lies between the sites, with 9 Si at 2.56 to 3.20 Å. A 4-fold site of Si is empty, 1.56 Å from the Sc.", "relaxation_energy_eV": {"HSE06": 0.07, "DD-r²SCAN": 0.07, "HISS": 0.09, "r²SCAN": 0.07}, "phonon_energy_meV": {"HSE06": 24, "DD-r²SCAN": 23, "HISS": 26, "r²SCAN": 16}, "Huang_Rhys_factor": {"HSE06": 3.1, "DD-r²SCAN": 3.1, "HISS": 3.6, "r²SCAN": 4.3}}], "electron_capture": {"reaction": "Sc_Si(+1) + e⁻ → Sc_Si(0)", "centre": "attractive", "energy_released_eV": {"HSE06": 0.73, "DD-r²SCAN": 0.77, "HISS": 0.93, "r²SCAN": 0.55}, "barrier_rests_on_an_extended_curve_in": "DD-r²SCAN and HISS", "barrier_on_the_curves_eV": {"HSE06": "not found, as too few points count", "DD-r²SCAN": "over 2.5", "HISS": "2.0 to over 2.5, by where the extension begins", "r²SCAN": "not found, as the level stops moving"}, "Marcus's_barrier_eV": {"HSE06": 1.4, "DD-r²SCAN": 1.65, "HISS": 1.91, "r²SCAN": 0.62}, "emitted_light_eV": {"HSE06": 0.66, "DD-r²SCAN": 0.71, "HISS": 0.84, "r²SCAN": 0.48}, "its_width_at_0_K_eV": {"HSE06": 0.1, "DD-r²SCAN": 0.09, "HISS": 0.12, "r²SCAN": 0.07}, "absorbed_light_that_frees_the_carrier_eV": {"HSE06": 0.81, "DD-r²SCAN": 0.85, "HISS": 1.02, "r²SCAN": 0.65}, "doubts_on_the_cross_section": "An attractive centre often captures much faster through its hydrogen-like states.", "direct_multiphonon_cross_section_at_300_K_cm²": {"DD-r²SCAN": "under 1e-24"}, "in_HSE06": {"coupling_eV_per_u½Å": 0.011, "coupling_taken_at": "Sc_Si(0)", "Sommerfeld_factor_at_300_K": 7.4}}, "hole_capture": {"reaction": "Sc_Si(0) + h⁺ → Sc_Si(+1)", "centre": "neutral", "energy_released_eV": {"HSE06": 0.41, "DD-r²SCAN": 0.37, "HISS": 0.49, "r²SCAN": 0.23}, "barrier_rests_on_an_extended_curve_in": "DD-r²SCAN and r²SCAN", "barrier_on_the_curves_eV": {"HSE06": 0.32, "DD-r²SCAN": 0.23, "HISS": 0.58, "r²SCAN": 0.03}, "Marcus's_barrier_eV": {"HSE06": 0.36, "DD-r²SCAN": 0.3, "HISS": 0.42, "r²SCAN": 0.06}, "emitted_light_eV": {"HSE06": 0.33, "DD-r²SCAN": 0.29, "HISS": 0.4, "r²SCAN": 0.12}, "its_width_at_0_K_eV": {"HSE06": 0.11, "DD-r²SCAN": 0.11, "HISS": 0.11}, "absorbed_light_that_frees_the_carrier_eV": {"HSE06": 0.48, "DD-r²SCAN": 0.44, "HISS": 0.58, "r²SCAN": 0.29}, "doubts_on_the_cross_section": "In HSE06 the capture releases over three times its relaxation energy, where one vibration gives far too little, and other routes usually take over.", "direct_multiphonon_cross_section_at_300_K_cm²": {"HSE06": 4.3e-18, "DD-r²SCAN": 2.3e-17, "r²SCAN": 5.7e-15}, "its_range_among_the_hybrids_in_decades": 0.7, "in_HSE06": {"coupling_eV_per_u½Å": 0.015, "coupling_taken_at": "Sc_Si(+1)", "Sommerfeld_factor_at_300_K": 1.0, "coefficient_at_300_K_cm³_per_s": 6.6e-11, "cross_section_cm²": {"150 K": 3.6e-19, "450 K": 2.2e-17}, "its_activation_energy_near_300_K_eV": 0.11}}, "agreement_between_methods": {"the_level_lies": {"in the gap's lower half": "HSE06, DD-r²SCAN, HISS and r²SCAN"}, "the_electron's_capture_is": {"inverted": "HSE06, DD-r²SCAN, HISS and r²SCAN"}, "the_hole's_capture_is": {"inverted": "HSE06, DD-r²SCAN, HISS and r²SCAN"}, "range_of_λ_among_the_hybrids_as_percent_of_its_mean": 22}, "atoms_in_HSE06": {"orbital_that_takes_the_carrier": "By Löwdin's projections at x = 0.5 and one k-point, which can make like atoms differ, it has 36% on Si1 (mostly p), 5% on Si2 (mostly p), 5% on Si4 (mostly p) and 5% on Si3 (mostly p), and 8% on the half of the atoms that is furthest from the defect.", "bonds_and_near_distances_that_change_most_Å_from_+1_to_0": ["Si6–Sc1 2.749 → 2.800", "Si5–Sc1 2.749 → 2.800", "Si7–Sc1 2.749 → 2.800", "Si7–Si2 2.477 → 2.427", "Si3–Si5 2.477 → 2.427", "Si6–Si4 2.477 → 2.427"], "columns": "atom | place at x = 0, in Å from the defect's middle | move to x = 1, in Å | moments at x = 0 and 1, in μB", "nearest_atoms": ["Sc1 | -0.47 0.47 -0.47 | 0.03 -0.03 0.03 | 0.00 0.04", "Si1 | 1.68 -1.68 1.69 | 0.00 0.00 0.00 | 0.00 0.34", "Si2 | -0.85 0.85 2.04 | -0.05 0.05 -0.01 | 0.00 0.04", "Si3 | -0.85 -2.04 -0.85 | -0.05 0.01 -0.05 | 0.00 0.04", "Si4 | 2.04 0.85 -0.85 | -0.01 0.05 -0.05 | 0.00 0.04", "Si5 | -2.27 -0.58 -2.27 | -0.01 -0.01 -0.01 | 0.00 0.03", "Si6 | 0.58 2.27 -2.27 | 0.01 0.01 -0.01 | 0.00 0.03", "Si7 | -2.27 2.27 0.58 | -0.01 0.01 0.01 | 0.00 0.03"]}, "curves_in_HSE06": {"columns": "x | Q in u½Å | the cell's energy in eV above its own minimum, of Sc_Si(+1) | of Sc_Si(0). Brackets mark a point that the curve leaves out, as one charge's electrons are changing their state there or before it, and a dash one that wasn't obtained.", "points": ["-5.58 | -5.78 | 2.601 | (3.164)", "-4.12 | -4.26 | 1.404 | 1.921", "-2.72 | -2.82 | 0.605 | 1.014", "-1.33 | -1.37 | 0.142 | 0.397", "0.00 | 0.00 | 0.000 | 0.074", "0.25 | 0.26 | 0.005 | 0.042", "0.50 | 0.52 | 0.020 | 0.019", "0.75 | 0.78 | 0.044 | 0.005", "1.00 | 1.03 | 0.079 | 0.000", "2.38 | 2.46 | 0.444 | 0.143", "3.81 | 3.94 | 1.133 | 0.611", "5.21 | 5.39 | (1.992) | 1.415", "6.63 | 6.86 | – | 2.398"]}, "host_crystal": {"primitive_cell_Å": ["0.0000 2.7221 -2.7221", "-2.7221 -2.7221 0.0000", "0.0000 2.7221 2.7221"], "supercell_matrix": [[-3, -6, -3], [-3, 0, 3], [-3, 0, -3]], "nearest_image_Å": 16.3, "means_over_directions_in_HSE06": {"optical_permittivity": 11.22, "static_permittivity": 11.2}, "masses_of_one_band_and_valley_in_HSE06": {"electron": {"density_of_states": 0.32, "harmonic_mean": 0.26}, "hole": {"density_of_states": 0.57, "harmonic_mean": 0.22}}}, "notes_on_the_results": {"notes_with_values_in_HSE06_unless_they_name_another_method": ["In Sc_Si(+1), Sc has left its site.", "This Sc_Si(0) lies 0.21 eV above the lowest that was found at that charge, and so is metastable. The level between the two charges' lowest states is at 0.20 eV from the valence band's edge.", "In Sc_Si(0), Sc has left its site.", "In HISS an atom ended over 0.25 Å from its start, so the values are for another structure than HSE06's.", "In HISS the range of the electron's barrier includes an extension from a point at which two orbitals seem to mix, which tends to be too high.", "In r²SCAN the level stops moving along the line before it reaches the conduction band. An excited state, which an extended curve may follow, or other motions could still take it there, so this doesn't show that electrons are captured slowly."]}, "run_times": ["HSE06 relaxation and search for lower electronic states in our DFT code, 4 runs (216 atoms): 33 to 135 s each on one H200.", "HSE06 in our DFT code: both charges' relaxations, the points of both curves, and the searches for lower electronic states (216 atoms): 271 s on one H200.", "HSE06 relaxation of the perfect supercell, and band edges in the primitive cell, in our DFT code (216 atoms): 23 s on one H200.", "HSE06 electron–phonon couplings with the band edges in our DFT code (216 atoms): 233 s on one H200.", "DD-r²SCAN in our DFT code: both charges' relaxations, the points of both curves, and the searches for lower electronic states (216 atoms): 408 s on one H200.", "DD-r²SCAN relaxation of the perfect supercell, and band edges in the primitive cell, in our DFT code (216 atoms): 18 s on one H200.", "HISS in our DFT code: both charges' relaxations, the points of both curves, and the searches for lower electronic states (216 atoms): 307 s on one H200.", "HISS relaxation of the perfect supercell, and band edges in the primitive cell, in our DFT code (216 atoms): 29 s on one H100.", "r²SCAN in our DFT code: both charges' relaxations, the points of both curves, and the searches for lower electronic states (216 atoms): 1,863 s on 32 vCPUs (AMD EPYC).", "r²SCAN relaxation of the perfect supercell, and band edges in the primitive cell, in our DFT code (216 atoms): 31 s on 32 vCPUs (AMD EPYC)."]}